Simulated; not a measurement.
{"formula": "Ba3Zn2In3", "space_group": "Cmcm", "property": "Bader charges", "method": {"name": "r²SCAN, with Bader's analysis of the density", "program": "our DFT code", "known_error": "In our tests on over 100 crystals, our DFT code's and VASP's mean charges of an element differed by 0.01 e in the median, and by about 0.3 e at most, in perchlorates, where our DFT code's match a calculation with all the electrons."}, "notes": ["Sites are numbered by element in the order of the structure's list, and are given only where an element's atoms differ by 0.05 e or more.", "A Bader charge is not an oxidation state: in a salt it's usually smaller, and in an alloy it also counts how the atoms share the space.", "Our own script averages the atoms' charges, and gives any maximum of the density on a bond between two like atoms of a non-metal or metalloid to those atoms.", "Electrons between the atoms, as in an electride, count as an atom's unless the density has a maximum there."], "structure": {"cell": {"a": 4.59, "b": 12.812, "c": 17.752}, "sites": [["Ba", "4c", 0, 0.1663, 0.25], ["Ba", "8f", 0, 0.4606, 0.1043], ["Zn", "8f", 0, 0.2439, 0.6125], ["In", "4c", 0, 0.8747, 0.25], ["In", "8f", 0, 0.1782, 0.0355]], "relaxed_in": "r²SCAN", "starting_structure": "a calculated one from the Alexandria database"}, "values": {"mean_charges_e": {"Ba": 1.15, "Zn": -0.55, "In": -0.79}, "charges_of_unlike_sites_e": {"In1": -1.08, "In2": -0.64}, "mean_basin_volumes_Å3": {"Ba": 31.9, "Zn": 25.6, "In": 38.0}}, "ground_state": {"method": "r²SCAN", "program": "our DFT code", "energy_above_hull_meV_per_atom": 42, "magnetic_order": "none"}, "run_times": {"this_property": ["Our DFT code, r²SCAN single point with Bader charges (16 atoms, 192 k-points): 26 s on 16 vCPUs (AMD EPYC)."]}}